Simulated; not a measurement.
{"formula": "In4Sn3O12", "space_group": "P-1", "property": "infrared spectrum", "method": {"name": "r²SCAN, from the harmonic vibrations at Γ and the Born charges", "program": "dft", "known_error": "In our tests of r²SCAN on 200 measured infrared and Raman lines of 41 crystals, half of the frequencies were within 1.6% and nine in ten within 7%, soft ones worst, but no intensity was compared with a measurement."}, "notes": ["By symmetry, the optical modes are 57Ag, seen in Raman spectra alone; and 54Au, seen in infrared spectra alone.", "Only a few kinds of bond are examined in naming a mode's motion, so it may also stretch others.", "The lines are at their harmonic, transverse frequencies. Stability away from Γ wasn't calculated. Intensities are areas, averaged over directions and for a mole of the formula as it's written. A relative one has the largest as 100, and is null where symmetry forbids the line. Only the main shares of the kinetic energy are given.", "The values leave out spin–orbit coupling.", "The remaining notes are on the crystal's structure and ground state.", "The gap of an oxide of Zn, Cd, In or tetravalent Sn in r²SCAN is often half the real one."], "structure": {"cell": {"a": 6.175, "b": 6.278, "c": 12.513, "alpha": 99.46, "beta": 99.6, "gamma": 99.27}, "sites": [["In", "2i", 0.105, 0.1345, 0.4068], ["In", "2i", 0.185, 0.3931, 0.6838], ["In", "2i", 0.2025, 0.396, 0.1857], ["In", "2i", 0.3623, 0.6845, 0.9484], ["Sn", "2i", 0.1017, 0.1415, 0.9087], ["Sn", "2i", 0.3588, 0.6758, 0.4486], ["Sn", "2i", 0.4942, 0.9945, 0.7473], ["O", "2i", 0.0745, 0.4132, 0.8415], ["O", "2i", 0.0869, 0.8368, 0.9626], ["O", "2i", 0.0904, 0.8188, 0.4601], ["O", "2i", 0.0952, 0.4228, 0.3424], ["O", "2i", 0.1818, 0.0452, 0.1999], ["O", "2i", 0.1816, 0.0555, 0.7039], ["O", "2i", 0.311, 0.4089, 0.0374], ["O", "2i", 0.3298, 0.4268, 0.5434], ["O", "2i", 0.4075, 0.7004, 0.2895], ["O", "2i", 0.4161, 0.6826, 0.7795], ["O", "2i", 0.4309, 0.1012, 0.9031], ["O", "2i", 0.4545, 0.1117, 0.4111]], "relaxed_in": "r²SCAN", "starting_structure": "a calculated one from the Materials Project"}, "values": {"infrared_active_lines": 54, "strongest_line_cm-1": 428, "its_intensity_km_per_mol": 1452, "total_intensity_km_per_mol": 13223, "highest_polar_longitudinal_frequency_cm-1": 714, "lines": [{"frequency_cm-1": 74, "symmetry": "Au", "relative_intensity": 0, "raman_active": false, "kinetic_energy": "Sn 43%, In 39%, O 18%"}, {"frequency_cm-1": 75, "symmetry": "Ag", "relative_intensity": null, "raman_active": true, "kinetic_energy": "In 54%, Sn 30%, O 17%"}, {"frequency_cm-1": 84, "symmetry": "Au", "relative_intensity": 0, "raman_active": false, "kinetic_energy": "In 59%, Sn 30%"}, {"frequency_cm-1": 88, "symmetry": "Ag", "relative_intensity": null, "raman_active": true, "kinetic_energy": "In 75%, Sn 16%"}, {"frequency_cm-1": 100, "symmetry": "Ag", "relative_intensity": null, "raman_active": true, "kinetic_energy": "In 65%, Sn 26%"}, {"frequency_cm-1": 101, "symmetry": "Au", "relative_intensity": 3, "raman_active": false, "kinetic_energy": "In 59%, Sn 27%"}, {"frequency_cm-1": 104, "symmetry": "Ag", "relative_intensity": null, "raman_active": true, "kinetic_energy": "In 75%, Sn 17%"}, {"frequency_cm-1": 104, "symmetry": "Au", "relative_intensity": 12, "raman_active": false, "kinetic_energy": "In 72%, O 17%"}, {"frequency_cm-1": 107, "symmetry": "Ag", "relative_intensity": null, "raman_active": true, "kinetic_energy": "In 52%, Sn 38%"}, {"frequency_cm-1": 114, "symmetry": "Au", "relative_intensity": 10, "raman_active": false, "kinetic_energy": "In 47%, Sn 31%, O 22%"}, {"frequency_cm-1": 116, "symmetry": "Au", "relative_intensity": 14, "raman_active": false, "kinetic_energy": "In 56%, Sn 23%, O 21%"}, {"frequency_cm-1": 116, "symmetry": "Ag", "relative_intensity": null, "raman_active": true, "kinetic_energy": "Sn 49%, In 39%"}, {"frequency_cm-1": 118, "symmetry": "Ag", "relative_intensity": null, "raman_active": true, "kinetic_energy": "In 52%, Sn 36%"}, {"frequency_cm-1": 127, "symmetry": "Ag", "relative_intensity": null, "raman_active": true, "kinetic_energy": "In 66%, O 19%"}, {"frequency_cm-1": 127, "symmetry": "Au", "relative_intensity": 3, "raman_active": false, "kinetic_energy": "In 36%, Sn 33%, O 31%"}, {"frequency_cm-1": 136, "symmetry": "Au", "relative_intensity": 1, "raman_active": false, "kinetic_energy": "In 70%, O 17%"}, {"frequency_cm-1": 137, "symmetry": "Ag", "relative_intensity": null, "raman_active": true, "kinetic_energy": "In 75%, Sn 19%"}, {"frequency_cm-1": 152, "symmetry": "Ag", "relative_intensity": null, "raman_active": true, "kinetic_energy": "Sn 55%, In 39%"}, {"frequency_cm-1": 154, "symmetry": "Au", "relative_intensity": 5, "raman_active": false, "kinetic_energy": "In 60%, O 26%"}, {"frequency_cm-1": 154, "symmetry": "Ag", "relative_intensity": null, "raman_active": true, "kinetic_energy": "In 43%, Sn 34%, O 23%"}, {"frequency_cm-1": 158, "symmetry": "Au", "relative_intensity": 9, "raman_active": false, "kinetic_energy": "Sn 38%, In 32%, O 30%"}, {"frequency_cm-1": 164, "symmetry": "Au", "relative_intensity": 26, "raman_active": false, "kinetic_energy": "O 52%, In 28%, Sn 19%"}, {"frequency_cm-1": 171, "symmetry": "Ag", "relative_intensity": null, "raman_active": true, "kinetic_energy": "In 68%, Sn 19%"}, {"frequency_cm-1": 175, "symmetry": "Ag", "relative_intensity": null, "raman_active": true, "kinetic_energy": "In 51%, Sn 33%, O 17%"}, {"frequency_cm-1": 178, "symmetry": "Au", "relative_intensity": 6, "raman_active": false, "kinetic_energy": "In 59%, O 30%"}, {"frequency_cm-1": 180, "symmetry": "Ag", "relative_intensity": null, "raman_active": true, "kinetic_energy": "In 44%, Sn 40%, O 16%"}, {"frequency_cm-1": 181, "symmetry": "Au", "relative_intensity": 5, "raman_active": false, "kinetic_energy": "Sn 66%, O 19%"}, {"frequency_cm-1": 183, "symmetry": "Ag", "relative_intensity": null, "raman_active": true, "kinetic_energy": "Sn 49%, In 35%, O 16%"}, {"frequency_cm-1": 190, "symmetry": "Au", "relative_intensity": 21, "raman_active": false, "kinetic_energy": "In 45%, Sn 34%, O 20%"}, {"frequency_cm-1": 192, "symmetry": "Ag", "relative_intensity": null, "raman_active": true, "kinetic_energy": "In 49%, Sn 35%, O 15%"}, {"frequency_cm-1": 193, "symmetry": "Au", "relative_intensity": 10, "raman_active": false, "kinetic_energy": "Sn 45%, In 43%"}, {"frequency_cm-1": 200, "symmetry": "Au", "relative_intensity": 4, "raman_active": false, "kinetic_energy": "In 56%, O 29%"}, {"frequency_cm-1": 204, "symmetry": "Ag", "relative_intensity": null, "raman_active": true, "kinetic_energy": "Sn 35%, O 33%, In 32%"}, {"frequency_cm-1": 215, "symmetry": "Au", "relative_intensity": 12, "raman_active": false, "kinetic_energy": "In 42%, Sn 34%, O 24%"}, {"frequency_cm-1": 222, "symmetry": "Ag", "relative_intensity": null, "raman_active": true, "kinetic_energy": "In 51%, Sn 31%, O 18%"}, {"frequency_cm-1": 225, "symmetry": "Ag", "relative_intensity": null, "raman_active": true, "kinetic_energy": "In 37%, Sn 31%, O 31%"}, {"frequency_cm-1": 228, "symmetry": "Au", "relative_intensity": 0, "raman_active": false, "kinetic_energy": "Sn 41%, In 38%, O 21%"}, {"frequency_cm-1": 233, "symmetry": "Au", "relative_intensity": 10, "raman_active": false, "kinetic_energy": "In 56%, O 28%, Sn 16%"}, {"frequency_cm-1": 236, "symmetry": "Ag", "relative_intensity": null, "raman_active": true, "kinetic_energy": "Sn 41%, O 30%, In 30%"}, {"frequency_cm-1": 242, "symmetry": "Ag", "relative_intensity": null, "raman_active": true, "kinetic_energy": "O 46%, Sn 33%, In 22%"}, {"frequency_cm-1": 260, "symmetry": "Au", "relative_intensity": 28, "raman_active": false, "kinetic_energy": "Sn 43%, O 38%, In 19%"}, {"frequency_cm-1": 262, "symmetry": "Ag", "relative_intensity": null, "raman_active": true, "kinetic_energy": "O 67%, In 19%"}, {"frequency_cm-1": 263, "symmetry": "Au", "relative_intensity": 14, "raman_active": false, "kinetic_energy": "Sn 48%, O 29%, In 23%"}, {"frequency_cm-1": 271, "symmetry": "Au", "relative_intensity": 21, "raman_active": false, "kinetic_energy": "Sn 42%, O 37%, In 21%"}, {"frequency_cm-1": 274, "symmetry": "Ag", "relative_intensity": null, "raman_active": true, "kinetic_energy": "O 44%, Sn 34%, In 22%"}, {"frequency_cm-1": 282, "symmetry": "Ag", "relative_intensity": null, "raman_active": true, "kinetic_energy": "O 70%, Sn 17%"}, {"frequency_cm-1": 284, "symmetry": "Ag", "relative_intensity": null, "raman_active": true, "kinetic_energy": "O 72%, Sn 18%", "motion": "stretches In–O"}, {"frequency_cm-1": 285, "symmetry": "Au", "relative_intensity": 5, "raman_active": false, "kinetic_energy": "O 76%"}, {"frequency_cm-1": 289, "symmetry": "Ag", "relative_intensity": null, "raman_active": true, "kinetic_energy": "O 67%, Sn 20%"}, {"frequency_cm-1": 296, "symmetry": "Ag", "relative_intensity": null, "raman_active": true, "kinetic_energy": "O 72%, Sn 17%", "motion": "stretches In–O"}, {"frequency_cm-1": 304, "symmetry": "Ag", "relative_intensity": null, "raman_active": true, "kinetic_energy": "O 84%", "motion": "stretches In–O"}, {"frequency_cm-1": 304, "symmetry": "Au", "relative_intensity": 2, "raman_active": false, "kinetic_energy": "O 83%"}, {"frequency_cm-1": 317, "symmetry": "Ag", "relative_intensity": null, "raman_active": true, "kinetic_energy": "O 85%"}, {"frequency_cm-1": 318, "symmetry": "Au", "relative_intensity": 29, "raman_active": false, "kinetic_energy": "O 87%"}, {"frequency_cm-1": 328, "symmetry": "Ag", "relative_intensity": null, "raman_active": true, "kinetic_energy": "O 88%", "motion": "stretches In–O"}, {"frequency_cm-1": 329, "symmetry": "Au", "relative_intensity": 24, "raman_active": false, "kinetic_energy": "O 93%", "motion": "stretches In–O"}, {"frequency_cm-1": 335, "symmetry": "Ag", "relative_intensity": null, "raman_active": true, "kinetic_energy": "O 87%"}, {"frequency_cm-1": 340, "symmetry": "Au", "relative_intensity": 21, "raman_active": false, "kinetic_energy": "O 84%", "motion": "stretches In–O"}, {"frequency_cm-1": 356, "symmetry": "Au", "relative_intensity": 10, "raman_active": false, "kinetic_energy": "O 88%", "motion": "stretches In–O"}, {"frequency_cm-1": 358, "symmetry": "Ag", "relative_intensity": null, "raman_active": true, "kinetic_energy": "O 94%", "motion": "stretches Sn–O"}, {"frequency_cm-1": 360, "symmetry": "Ag", "relative_intensity": null, "raman_active": true, "kinetic_energy": "O 89%", "motion": "stretches In–O"}, {"frequency_cm-1": 363, "symmetry": "Au", "relative_intensity": 7, "raman_active": false, "kinetic_energy": "O 94%", "motion": "stretches Sn–O and In–O"}, {"frequency_cm-1": 376, "symmetry": "Au", "relative_intensity": 11, "raman_active": false, "kinetic_energy": "O 96%", "motion": "stretches In–O"}, {"frequency_cm-1": 383, "symmetry": "Ag", "relative_intensity": null, "raman_active": true, "kinetic_energy": "O 97%", "motion": "stretches In–O"}, {"frequency_cm-1": 398, "symmetry": "Au", "relative_intensity": 21, "raman_active": false, "kinetic_energy": "O 94%", "motion": "stretches In–O and Sn–O"}, {"frequency_cm-1": 402, "symmetry": "Au", "relative_intensity": 79, "raman_active": false, "kinetic_energy": "O 92%", "motion": "stretches In–O"}, {"frequency_cm-1": 404, "symmetry": "Ag", "relative_intensity": null, "raman_active": true, "kinetic_energy": "O 96%", "motion": "stretches In–O and Sn–O"}, {"frequency_cm-1": 408, "symmetry": "Au", "relative_intensity": 48, "raman_active": false, "kinetic_energy": "O 95%", "motion": "stretches In–O"}, {"frequency_cm-1": 415, "symmetry": "Au", "relative_intensity": 76, "raman_active": false, "kinetic_energy": "O 93%", "motion": "stretches In–O and Sn–O"}, {"frequency_cm-1": 419, "symmetry": "Ag", "relative_intensity": null, "raman_active": true, "kinetic_energy": "O 93%", "motion": "stretches In–O"}, {"frequency_cm-1": 428, "symmetry": "Ag", "relative_intensity": null, "raman_active": true, "kinetic_energy": "O 96%", "motion": "stretches In–O and Sn–O"}, {"frequency_cm-1": 428, "symmetry": "Au", "relative_intensity": 100, "raman_active": false, "kinetic_energy": "O 91%", "motion": "stretches Sn–O"}, {"frequency_cm-1": 437, "symmetry": "Ag", "relative_intensity": null, "raman_active": true, "kinetic_energy": "O 93%", "motion": "stretches In–O and Sn–O"}, {"frequency_cm-1": 446, "symmetry": "Au", "relative_intensity": 5, "raman_active": false, "kinetic_energy": "O 95%", "motion": "stretches In–O"}, {"frequency_cm-1": 461, "symmetry": "Ag", "relative_intensity": null, "raman_active": true, "kinetic_energy": "O 97%", "motion": "stretches In–O"}, {"frequency_cm-1": 461, "symmetry": "Au", "relative_intensity": 27, "raman_active": false, "kinetic_energy": "O 93%", "motion": "stretches In–O"}, {"frequency_cm-1": 470, "symmetry": "Ag", "relative_intensity": null, "raman_active": true, "kinetic_energy": "O 94%", "motion": "stretches In–O"}, {"frequency_cm-1": 481, "symmetry": "Au", "relative_intensity": 49, "raman_active": false, "kinetic_energy": "O 94%", "motion": "stretches In–O"}, {"frequency_cm-1": 482, "symmetry": "Au", "relative_intensity": 19, "raman_active": false, "kinetic_energy": "O 96%", "motion": "stretches Sn–O and In–O"}, {"frequency_cm-1": 487, "symmetry": "Ag", "relative_intensity": null, "raman_active": true, "kinetic_energy": "O 97%", "motion": "stretches In–O"}, {"frequency_cm-1": 490, "symmetry": "Au", "relative_intensity": 38, "raman_active": false, "kinetic_energy": "O 94%", "motion": "stretches In–O and Sn–O"}, {"frequency_cm-1": 501, "symmetry": "Au", "relative_intensity": 8, "raman_active": false, "kinetic_energy": "O 95%", "motion": "stretches In–O"}, {"frequency_cm-1": 501, "symmetry": "Ag", "relative_intensity": null, "raman_active": true, "kinetic_energy": "O 95%", "motion": "stretches Sn–O"}, {"frequency_cm-1": 516, "symmetry": "Ag", "relative_intensity": null, "raman_active": true, "kinetic_energy": "O 98%", "motion": "stretches In–O"}, {"frequency_cm-1": 524, "symmetry": "Au", "relative_intensity": 7, "raman_active": false, "kinetic_energy": "O 96%", "motion": "stretches In–O and Sn–O"}, {"frequency_cm-1": 525, "symmetry": "Ag", "relative_intensity": null, "raman_active": true, "kinetic_energy": "O 97%", "motion": "stretches In–O and Sn–O"}, {"frequency_cm-1": 532, "symmetry": "Ag", "relative_intensity": null, "raman_active": true, "kinetic_energy": "O 96%", "motion": "stretches Sn–O and In–O"}, {"frequency_cm-1": 548, "symmetry": "Au", "relative_intensity": 7, "raman_active": false, "kinetic_energy": "O 96%", "motion": "stretches Sn–O and In–O"}, {"frequency_cm-1": 554, "symmetry": "Ag", "relative_intensity": null, "raman_active": true, "kinetic_energy": "O 98%", "motion": "stretches Sn–O and In–O"}, {"frequency_cm-1": 555, "symmetry": "Ag", "relative_intensity": null, "raman_active": true, "kinetic_energy": "O 96%", "motion": "stretches Sn–O and In–O"}, {"frequency_cm-1": 559, "symmetry": "Au", "relative_intensity": 21, "raman_active": false, "kinetic_energy": "O 98%", "motion": "stretches In–O and Sn–O"}, {"frequency_cm-1": 566, "symmetry": "Ag", "relative_intensity": null, "raman_active": true, "kinetic_energy": "O 98%", "motion": "stretches In–O and Sn–O"}, {"frequency_cm-1": 571, "symmetry": "Au", "relative_intensity": 4, "raman_active": false, "kinetic_energy": "O 98%", "motion": "stretches In–O and Sn–O"}, {"frequency_cm-1": 577, "symmetry": "Au", "relative_intensity": 11, "raman_active": false, "kinetic_energy": "O 97%", "motion": "stretches Sn–O and In–O"}, {"frequency_cm-1": 588, "symmetry": "Au", "relative_intensity": 9, "raman_active": false, "kinetic_energy": "O 98%", "motion": "stretches In–O and Sn–O"}, {"frequency_cm-1": 592, "symmetry": "Ag", "relative_intensity": null, "raman_active": true, "kinetic_energy": "O 96%", "motion": "stretches Sn–O and In–O"}, {"frequency_cm-1": 604, "symmetry": "Ag", "relative_intensity": null, "raman_active": true, "kinetic_energy": "O 96%", "motion": "stretches In–O and Sn–O"}, {"frequency_cm-1": 604, "symmetry": "Au", "relative_intensity": 3, "raman_active": false, "kinetic_energy": "O 98%", "motion": "stretches Sn–O and In–O"}, {"frequency_cm-1": 609, "symmetry": "Au", "relative_intensity": 11, "raman_active": false, "kinetic_energy": "O 95%", "motion": "stretches In–O and Sn–O"}, {"frequency_cm-1": 612, "symmetry": "Ag", "relative_intensity": null, "raman_active": true, "kinetic_energy": "O 96%", "motion": "stretches Sn–O and In–O"}, {"frequency_cm-1": 619, "symmetry": "Au", "relative_intensity": 8, "raman_active": false, "kinetic_energy": "O 97%", "motion": "stretches Sn–O"}, {"frequency_cm-1": 631, "symmetry": "Ag", "relative_intensity": null, "raman_active": true, "kinetic_energy": "O 97%", "motion": "stretches Sn–O"}, {"frequency_cm-1": 640, "symmetry": "Au", "relative_intensity": 14, "raman_active": false, "kinetic_energy": "O 97%", "motion": "stretches Sn–O"}, {"frequency_cm-1": 650, "symmetry": "Au", "relative_intensity": 3, "raman_active": false, "kinetic_energy": "O 98%", "motion": "stretches In–O and Sn–O"}, {"frequency_cm-1": 656, "symmetry": "Ag", "relative_intensity": null, "raman_active": true, "kinetic_energy": "O 99%", "motion": "stretches In–O"}, {"frequency_cm-1": 661, "symmetry": "Au", "relative_intensity": 15, "raman_active": false, "kinetic_energy": "O 96%", "motion": "stretches Sn–O"}, {"frequency_cm-1": 666, "symmetry": "Ag", "relative_intensity": null, "raman_active": true, "kinetic_energy": "O 96%", "motion": "stretches In–O and Sn–O"}, {"frequency_cm-1": 676, "symmetry": "Ag", "relative_intensity": null, "raman_active": true, "kinetic_energy": "O 96%", "motion": "stretches Sn–O"}, {"frequency_cm-1": 686, "symmetry": "Ag", "relative_intensity": null, "raman_active": true, "kinetic_energy": "O 97%", "motion": "stretches Sn–O"}, {"frequency_cm-1": 707, "symmetry": "Ag", "relative_intensity": null, "raman_active": true, "kinetic_energy": "O 98%", "motion": "stretches Sn–O"}, {"frequency_cm-1": 710, "symmetry": "Au", "relative_intensity": 2, "raman_active": false, "kinetic_energy": "O 97%", "motion": "stretches Sn–O"}]}, "ground_state": {"method": "r²SCAN", "program": "dft", "energy_above_hull_meV_per_atom": 39, "magnetic_order": "none"}, "notes_on_the_results": {"notes": ["The Born charges, as means over directions and each element's atoms, are 3.42 for In, 4.19 for Sn and −2.19 for O. A line's dipole needn't follow from the mean Born charges, since their principal values run from −2.80 to −1.70 for O."]}, "run_times": {"this_property": ["r²SCAN DFPT Γ-point phonons, permittivity and Born charges with their ground state (38 atoms, 36 k-points, further k-points of its own for the field's response): 24 s on one H100 GPU."]}}